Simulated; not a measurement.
{"formula": "Tl2ZnSnCl6", "space_group": "P1", "property": "effective masses", "method": {"name": "r²SCAN+rVV10 without spin–orbit coupling or phonons, as the bare bands' conductivity masses, averaged over each edge's carriers at 300 K", "program": "The DFT code and BoltzTraP2 26.3.1", "known_error": "Without spin–orbit coupling, masses in compounds of Tl, Pb, Bi, Po or At can be far off, and in our tests on two lead chalcogenides were about four times the measured ones or more."}, "notes": ["A carrier's mass is the harmonic mean over directions.", "The distance to the next band is the least at one k-point, among the states within 0.1 eV of the edge.", "Spin–orbit coupling on its heavy atoms can change the masses markedly.", "Coordinates of k are in the reciprocal axes of the conventional cell.", "The remaining notes are on the crystal's structure and ground state.", "Without spin–orbit coupling, the gap in r²SCAN+rVV10 of a halide of Tl or Pb is typically about 10% too narrow.", "With spin–orbit coupling a gap in r²SCAN+rVV10 is usually too narrow, so it needn't be nearer the real one than the gap without."], "caution": "The crystal's structure or ground state is in some doubt; see the notes after the results.", "structure": {"cell": {"a": 5.76, "b": 8.489, "c": 6.902, "alpha": 111.08, "beta": 90.77, "gamma": 112.92}, "sites": [["Tl", "1a", 0, 0, 0], ["Tl", "1a", 0.2359, 0.5877, 0.6948], ["Zn", "1a", 0.5143, 0.6236, 0.2337], ["Sn", "1a", 0.599, 0.21, 0.574], ["Cl", "1a", 0.1134, 0.4135, 0.1962], ["Cl", "1a", 0.1351, 0.1533, 0.5393], ["Cl", "1a", 0.4599, 0.88, 0.2268], ["Cl", "1a", 0.5252, 0.0388, 0.8119], ["Cl", "1a", 0.6966, 0.5506, -0.0532], ["Cl", "1a", 0.7518, 0.6727, 0.5249]], "relaxed_in": "r²SCAN+rVV10", "starting_structure": "a calculated one from the Alexandria database"}, "values": {"electron_mass_mₑ": 0.84, "electron_masses_by_direction_mₑ": {"at 15° from [011]": 0.53, "at 9° from a": 0.74, "at 12° from [01−1]": 3.1}, "electron_density_of_states_mass_mₑ": 1.5, "effective_density_of_conduction_states_at_300_K_per_cm3": 4.6e+19, "conduction_bottom_at": "near k = (0.44, −0.71, 0.2)", "distance_to_the_next_conduction_band_eV": 0.53, "hole_mass_mₑ": 1.2, "hole_masses_by_direction_mₑ": {"along a": 0.65, "at 16° from [111]": 1.2, "at 15° from [11−1]": 12}, "hole_density_of_states_mass_mₑ": 2.4, "effective_density_of_valence_states_at_300_K_per_cm3": 9.1e+19, "valence_top_at": "zone-boundary point k = (0.5, −0.5, 0)", "distance_to_the_next_valence_band_eV": 0.52}, "ground_state": {"method": "r²SCAN+rVV10", "program": "dft", "energy_above_hull_meV_per_atom": 31, "magnetic_order": "none"}, "notes_on_the_results": {"notes": ["The remaining notes are on the crystal's structure and ground state.", "The crystal's relaxation moved far from the starting structure."]}, "run_times": {"this_property": ["r²SCAN+rVV10 single point with band energies, 5 runs (10 atoms, 36 k-points): from 16 s (bands at 91 k-points) to 26 s (bands at 320 k-points) on 16 vCPUs (Intel Xeon), summing to 1.7 min.", "r²SCAN+rVV10 single point with band energies (10 atoms, 36 k-points, bands at 2 k-points): 7 s on 4 vCPUs (AMD EPYC).", "BoltzTraP2, band interpolation and Boltzmann transport (10 atoms, 3 bands, 591 irreducible k-points): 6 s on 4 vCPUs (AMD EPYC).", "Together these used 29 vCPU-minutes."]}}